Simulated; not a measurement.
{"material": "amorphous AlNbO₄ on monolayer WSe₂", "family": "amorphous insulators on monolayer channels", "design": {"channel": "WSe2", "host": "Nb", "guest": "Al", "share": 0.5, "nitrogen": 0}, "what": "one cell of amorphous AlNbO₄", "formula": "Al18Nb18O72", "method": "Quenched from the melt with the learned potential PET-MAD, which also gave the vibrations, and relaxed with its cell in r²SCAN (our DFT code). The gap with vibrations is from one snapshot, so its difference from the gap at rest is noisy. A gap is at Γ. It passes over one filled level for every 20 anions, and up to as many empty ones that are spread over fewer than ten atoms. The number of empty levels that are passed over is 0 in r²SCAN, 0 in HSE06, and in dielectric-dependent PBE0 0 at rest and 1 in the snapshot. So those four gaps may not all end on the same level. With no empty level passed over in each, and the same filled ones, the gaps would be 3.78, 4.88, 6.04 and 5.78 eV. Our DFT code is version 0.2.0, and VASP is version 6.6.1, in our patched build r10. PET-MAD gives forces in two ways, as the gradient of its energy and by a quicker direct prediction, which needn't agree with it. This cell was quenched with the gradient, and the glasses in the method's own check against measurements with the direct forces. The optical permittivity is from r²SCAN in VASP.", "check_against_measurements": {"summary": "This method failed its check, against 20 barriers for holes by photoemission on MoS₂ and WS₂ of one or more layers. A change of insulator was 1.31 eV off (root mean square), where 0.5 was allowed and predicting no change gives 1.28. The values were 1.0 eV off, and the worst, one each of TiO₂ and ZnO, 2.5 eV. Three changes of channel on silica were 0.95 eV off, against 0.57. Six conduction edges by internal photoemission were from 0.4 eV too low to 1.4 eV too high. These figures are from before hydrogen was tethered to the anions in the melt. The channel's gap, which the barrier for electrons subtracts, is unchecked, as are the density, the permittivity and the bonds.", "properties": {}}, "caveats": ["By our own rule, a cell is partly crystallised if its cations' strongest Bragg peak is over half a perfect crystal's. Glassy ones have 0.15 to 0.4 of it, and some lie between.", "The hybrid's gaps of these glasses can miss those of real films by about 2 eV either way. Silica's is 9.9 eV against a measured 8.9 (Afanas'ev and Stesmans, 2000)."], "quench_ps": 13.8, "partly_crystallised": false, "density_g_cm3": 3.681, "optical_permittivity_zz": 3.434, "gap_ev": {"r2scan": 3.776, "hse06": 4.882, "dielectric_dependent_pbe0": 6.043, "dielectric_dependent_pbe0_with_vibrations": 5.821}, "cations": {"Al": {"anions_around": 4.389, "median_bond_angstrom": 1.778}, "Nb": {"anions_around": 5.5, "median_bond_angstrom": 1.939}}, "largest_force_left_ev_angstrom": 0.048, "structure_from_learned_potential": {"lattice_angstrom": [[11.57, 0.0, 0.0], [0.0, 11.57, 0.0], [0.0, 0.0, 11.57]], "sites_fractional": [["O", 0.0981, 0.5604, 0.6791], ["O", 0.942, 0.8226, 0.2403], ["O", 0.5153, 0.8569, 0.0368], ["O", 0.6982, 0.8906, 0.6271], ["O", 0.5963, 0.1871, 0.5817], ["O", 0.6837, 0.8238, 0.394], ["Nb", 0.0547, 0.5049, 0.8243], ["Nb", 0.8637, 0.8037, 0.0731], ["Nb", 0.7639, 0.766, 0.519], ["O", 0.1483, 0.829, 0.3462], ["Nb", 0.942, 0.3008, 0.0516], ["O", 0.9416, 0.975, 0.0451], ["O", 0.8856, 0.4506, 0.5949], ["Nb", 0.0171, 0.9805, 0.6726], ["Nb", 0.0649, 0.0557, 0.0906], ["O", 0.5934, 0.2935, 0.9042], ["Al", 0.4372, 0.7164, 0.782], ["O", 0.6353, 0.1037, 0.9975], ["O", 0.1646, 0.5748, 0.9431], ["O", 0.4091, 0.3372, 0.5698], ["Al", 0.7066, 0.1916, 0.8894], ["Al", 0.8697, 0.7415, 0.8027], ["Al", 0.7811, 0.5208, 0.0906], ["O", 0.4755, 0.7492, 0.6388], ["O", 0.3587, 0.0646, 0.607], ["O", 0.0725, 0.2047, 0.0148], ["Al", 0.7683, 0.5414, 0.629], ["O", 0.2454, 0.7713, 0.5745], ["O", 0.3623, 0.2526, 0.9888], ["O", 0.1423, 0.6218, 0.2019], ["Al", 0.5093, 0.2062, 0.0095], ["O", 0.2652, 0.0376, 0.3907], ["O", 0.3686, 0.801, 0.8859], ["O", 0.7365, 0.9121, 0.1627], ["Nb", 0.3824, 0.071, 0.2766], ["O", 0.0877, 0.4511, 0.4121], ["Al", 0.3559, 0.3073, 0.1304], ["O", 0.0683, 0.032, 0.2524], ["O", 0.1917, 0.9773, 0.0326], ["Al", 0.3181, 0.2939, 0.8485], ["O", 0.8308, 0.2444, 0.9527], ["O", 0.301, 0.1929, 0.2156], ["O", 0.3121, 0.6274, 0.7624], ["Nb", 0.5908, 0.4752, 0.855], ["Nb", 0.7201, 0.048, 0.6154], ["Al", 0.0687, 0.2355, 0.77], ["Al", 0.2986, 0.0802, 0.7568], ["O", 0.7938, 0.6837, 0.6858], ["O", 0.9642, 0.8473, 0.739], ["O", 0.716, 0.1088, 0.7653], ["Nb", 0.2589, 0.9467, 0.5256], ["O", 0.0076, 0.7469, 0.0293], ["Al", 0.6241, 0.3394, 0.2428], ["Nb", 0.9914, 0.3653, 0.5104], ["O", 0.4225, 0.444, 0.8866], ["O", 0.6755, 0.0515, 0.4492], ["O", 0.7409, 0.6104, 0.4946], ["O", 0.8782, 0.0469, 0.5904], ["O", 0.0668, 0.3714, 0.1895], ["O", 0.696, 0.5083, 0.9651], ["O", 0.9983, 0.3543, 0.8404], ["O", 0.9168, 0.4603, 0.0475], ["Nb", 0.4087, 0.7096, 0.4984], ["Al", 0.2972, 0.5247, 0.8718], ["O", 0.5126, 0.2916, 0.1455], ["O", 0.8047, 0.8074, 0.9229], ["O", 0.3147, 0.568, 0.535], ["O", 0.5112, 0.5878, 0.4557], ["O", 0.9087, 0.8187, 0.4754], ["O", 0.7979, 0.6684, 0.1213], ["O", 0.5445, 0.6289, 0.8369], ["Al", 0.8478, 0.1759, 0.3112], ["Nb", 0.4261, 0.4413, 0.4523], ["O", 0.3075, 0.413, 0.3531], ["O", 0.7213, 0.4348, 0.1936], ["O", 0.1886, 0.9775, 0.6949], ["O", 0.3424, 0.911, 0.2055], ["O", 0.0848, 0.9658, 0.5098], ["O", 0.4611, 0.1489, 0.3907], ["O", 0.4444, 0.0657, 0.0903], ["Nb", 0.169, 0.4641, 0.254], ["O", 0.2177, 0.4087, 0.819], ["O", 0.2847, 0.4373, 0.1387], ["Al", 0.7033, 0.9583, 0.3251], ["O", 0.36, 0.0148, 0.8798], ["Nb", 0.5975, 0.9744, 0.0973], ["O", 0.9392, 0.6099, 0.8458], ["O", 0.9032, 0.204, 0.1743], ["O", 0.2543, 0.761, 0.0754], ["O", 0.0677, 0.2809, 0.6223], ["O", 0.3528, 0.6787, 0.323], ["Nb", 0.2597, 0.7756, 0.2454], ["Al", 0.2235, 0.6327, 0.6379], ["Nb", 0.3494, 0.9125, 0.9988], ["Al", 0.1323, 0.6722, 0.055], ["O", 0.8532, 0.0213, 0.3313], ["Al", 0.6028, 0.1901, 0.4251], ["O", 0.5634, 0.9989, 0.2583], ["O", 0.4097, 0.2054, 0.7622], ["O", 0.6994, 0.2166, 0.3044], ["O", 0.3899, 0.8688, 0.4504], ["O", 0.9988, 0.0992, 0.7751], ["O", 0.5537, 0.3552, 0.3821], ["Al", 0.4487, 0.1977, 0.6181], ["O", 0.9139, 0.2586, 0.4198], ["Nb", 0.9925, 0.9152, 0.3508], ["O", 0.6689, 0.4634, 0.7131], ["O", 0.2053, 0.1895, 0.8084]]}, "structure_after_r2scan": {"lattice_angstrom": [[11.297, -0.113, 0.303], [-0.113, 11.429, -0.143], [0.303, -0.143, 11.576]], "sites_fractional": [["O", 0.094, 0.5636, 0.6986], ["O", 0.9456, 0.8149, 0.2405], ["O", 0.5155, 0.855, 0.0293], ["O", 0.6854, 0.897, 0.6327], ["O", 0.6002, 0.2028, 0.5806], ["O", 0.6626, 0.8163, 0.4006], ["Nb", 0.0206, 0.5115, 0.8412], ["Nb", 0.8635, 0.8018, 0.0788], ["Nb", 0.7439, 0.7624, 0.5239], ["O", 0.1471, 0.8224, 0.3574], ["Nb", 0.9389, 0.3077, 0.0703], ["O", 0.9495, 0.9754, 0.0532], ["O", 0.8945, 0.4546, 0.5907], ["Nb", 0.0096, 0.9928, 0.6782], ["Nb", 0.066, 0.0679, 0.1013], ["O", 0.5944, 0.2917, 0.9111], ["Al", 0.4384, 0.7087, 0.7725], ["O", 0.6479, 0.1039, 0.0026], ["O", 0.1595, 0.5752, 0.9359], ["O", 0.4037, 0.3413, 0.5565], ["Al", 0.7153, 0.1967, 0.893], ["Al", 0.8445, 0.7541, 0.8061], ["Al", 0.794, 0.518, 0.0733], ["O", 0.4863, 0.7367, 0.6271], ["O", 0.3639, 0.0653, 0.6056], ["O", 0.0726, 0.2232, 0.0216], ["Al", 0.771, 0.5416, 0.6332], ["O", 0.2487, 0.7668, 0.5746], ["O", 0.3662, 0.2543, 0.0071], ["O", 0.136, 0.6293, 0.197], ["Al", 0.5115, 0.2034, 0.02], ["O", 0.2644, 0.0374, 0.3985], ["O", 0.3628, 0.8004, 0.8723], ["O", 0.7344, 0.9042, 0.1717], ["Nb", 0.3824, 0.0736, 0.2788], ["O", 0.1111, 0.4509, 0.4161], ["Al", 0.3584, 0.3175, 0.1544], ["O", 0.0728, 0.0256, 0.2587], ["O", 0.1995, 0.9912, 0.0364], ["Al", 0.3198, 0.2865, 0.8678], ["O", 0.8364, 0.2485, 0.9655], ["O", 0.2948, 0.1892, 0.2201], ["O", 0.317, 0.6119, 0.7476], ["Nb", 0.5846, 0.4707, 0.86], ["Nb", 0.7137, 0.0547, 0.6157], ["Al", 0.0921, 0.2593, 0.7721], ["Al", 0.3035, 0.0775, 0.7585], ["O", 0.7728, 0.6913, 0.6882], ["O", 0.9429, 0.8637, 0.749], ["O", 0.7164, 0.117, 0.7656], ["Nb", 0.2573, 0.9445, 0.5297], ["O", 0.0079, 0.7472, 0.0183], ["Al", 0.6485, 0.3311, 0.2374], ["Nb", 0.0074, 0.3624, 0.5148], ["O", 0.4082, 0.4337, 0.8773], ["O", 0.6644, 0.0488, 0.452], ["O", 0.7353, 0.602, 0.5002], ["O", 0.8753, 0.051, 0.5867], ["O", 0.0361, 0.3954, 0.2032], ["O", 0.6819, 0.5084, 0.9763], ["O", 0.9739, 0.3616, 0.8095], ["O", 0.9379, 0.4726, 0.0162], ["Nb", 0.4132, 0.7104, 0.4875], ["Al", 0.2807, 0.5115, 0.8538], ["O", 0.5227, 0.2948, 0.1537], ["O", 0.7875, 0.8159, 0.939], ["O", 0.3131, 0.5627, 0.5195], ["O", 0.5148, 0.5882, 0.4302], ["O", 0.8944, 0.8146, 0.4773], ["O", 0.7991, 0.6608, 0.1267], ["O", 0.5393, 0.6241, 0.8381], ["Al", 0.8607, 0.1646, 0.3209], ["Nb", 0.4298, 0.44, 0.4347], ["O", 0.3344, 0.4046, 0.3104], ["O", 0.7702, 0.3979, 0.165], ["O", 0.1864, 0.9761, 0.6974], ["O", 0.3424, 0.9125, 0.2104], ["O", 0.0815, 0.9633, 0.5168], ["O", 0.4616, 0.1611, 0.3887], ["O", 0.4508, 0.0637, 0.0916], ["Nb", 0.1633, 0.4732, 0.2498], ["O", 0.1983, 0.3848, 0.8228], ["O", 0.2614, 0.4307, 0.1218], ["Al", 0.6932, 0.9503, 0.3298], ["O", 0.3771, 0.0169, 0.8739], ["Nb", 0.6045, 0.9702, 0.0939], ["O", 0.9004, 0.6155, 0.8415], ["O", 0.9238, 0.1856, 0.1833], ["O", 0.2551, 0.7675, 0.0717], ["O", 0.0945, 0.2847, 0.6166], ["O", 0.349, 0.6736, 0.3132], ["Nb", 0.2582, 0.7744, 0.2439], ["Al", 0.2208, 0.6254, 0.6336], ["Nb", 0.3524, 0.9139, 0.991], ["Al", 0.1332, 0.6754, 0.0487], ["O", 0.8509, 0.0105, 0.3393], ["Al", 0.607, 0.1934, 0.4254], ["O", 0.5615, 0.9999, 0.256], ["O", 0.4103, 0.212, 0.7605], ["O", 0.7135, 0.2107, 0.3055], ["O", 0.3962, 0.8695, 0.4468], ["O", 0.9999, 0.1227, 0.7688], ["O", 0.5747, 0.3634, 0.3767], ["Al", 0.4466, 0.2082, 0.6148], ["O", 0.9289, 0.2514, 0.4259], ["Nb", 0.9906, 0.9073, 0.357], ["O", 0.6746, 0.4552, 0.7218], ["O", 0.2058, 0.176, 0.8277]]}, "run_times": ["r²SCAN and HSE06 on the channel in our DFT code, 2 runs (3 to 12 atoms): 24 to 45 s each on 16 vCPUs (AMD EPYC, Intel Xeon).", "melt and quench of the film with PET-MAD, 16 runs (138 atoms): 1,612 to 2,773 s each on 4 vCPUs (AMD EPYC).", "relaxation of the sheet on the film with PET-MAD and D3, 16 runs (174 atoms): 408 to 718 s each on 4 vCPUs (AMD EPYC).", "r²SCAN+rVV10 relaxation of the stack in our DFT code, 16 runs (174 atoms): 78 to 182 s each on 16 vCPUs (AMD EPYC).", "melt, quench and vibrations of the glass with PET-MAD, on its energy's gradient, 6 runs (108 atoms): 4,153 to 4,322 s each on 4 vCPUs (AMD EPYC).", "r²SCAN relaxation of the glass in our DFT code, 6 runs (108 atoms): 162 to 330 s each on 16 vCPUs (AMD EPYC, Intel Xeon).", "levels of the glass in our DFT code, once with HSE06 and twice with dielectric-dependent PBE0, 6 runs (108 atoms): 221 to 320 s each on 16 vCPUs (AMD EPYC, Intel Xeon)."]}